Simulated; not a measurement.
{"formula": "CrSiS3", "space_group": "R-3", "property": "refractive index and optical absorption", "method": {"name": "r²SCAN+rVV10 by independent particles, moved to HSE06's gap, without excitons, local fields, phonons or spin–orbit coupling", "program": "dft", "known_error": "We have no test on magnets, and in our tests on 54 other crystals with direct gaps over 1.2 eV, it missed the refractive index measured below the gap by 3% on average."}, "notes": ["In a magnet one shift for all transitions is crude, and those within an ion's own shell, which colour many such crystals, are missing. Local fields would lower the index and the absorption most for light polarised perpendicular to its layers. In our tests on four layered semiconductors, that index less the one within the layers was 0.2 to 0.6 too high, so a large birefringence may be half the real one, and a small one many times too small or of the wrong sign.", "HSE06 can open a false gap in a magnetic chalcogenide, pnictide or intermetallic compound of V, Cr, Fe, Co or Ni that is really a metal, or make a real gap far too wide: in one of our tests three times the measured one.", "The onsets share the error of HSE06's gap. In our tests on 44 magnetic insulators of 3d metals, HSE06 missed the measured gap, mostly an edge of absorption, by 0.7 eV on average, and was usually too wide.", "Coordinates of k are in the reciprocal axes of the conventional cell.", "The remaining notes are on the crystal's structure and ground state.", "Without a U, the gap in r²SCAN+rVV10 of a compound with moments on an open d shell can be several times too narrow.", "r²SCAN+rVV10 can choose the wrong magnetic order, or give one to a crystal that really has none."], "structure": {"cell": {"a": 5.894, "c": 18.845}, "sites": [["Cr", "6c", 0, 0, 0.1663], ["Si", "6c", 0, 0, 0.4414], ["S", "18f", 0.0014, 0.356, 0.4179]], "relaxed_in": "r²SCAN+rVV10", "starting_structure": "a guess, made by putting other elements into another crystal's structure, and relaxing or resizing it with learned potentials"}, "values": {"refractive_index_at_long_wavelengths": 2.72, "electronic_permittivity": 7.38, "refractive_index_at_589_nm": 2.99, "refractive_index_at_589_nm_by_polarisation": {"across c": 3.12, "along c": 2.72}, "birefringence_at_long_wavelengths": 0.294, "birefringence_at_589_nm": 0.395, "abbe_number": null, "onset_of_direct_absorption_at_1_per_μm_eV": 2.53, "onset_above_band_gap_eV": 0.04, "onset_of_direct_absorption_at_10_per_μm_eV": 2.66, "direct_absorption_at_589_nm_per_μm": 0, "efficiency_of_an_ideal_solar_cell_0.5_μm_thick_by_direct_absorption_percent": 11.7}, "ground_state": {"method": "r²SCAN+rVV10", "program": "dft", "energy_above_hull_meV_per_atom": 25, "magnetic_order": "antiferromagnetic"}, "notes_on_the_results": {"notes": ["Every transition is moved up by 0.77 eV, which makes the least direct gap 2.53 eV, as in HSE06. The band gap in HSE06 is 2.49 eV, and without phonons nothing is absorbed between the two.", "The transition across r²SCAN+rVV10's least direct gap, at a point near k = (0.2, 0.2, 1.3), is weak: its Kane energy 2|p|²/m is 0.17 eV, as a mean over polarisations (0.16 across c and 0.21 along c). The first transition at that point whose mean Kane energy is 1 eV or more lies 1.85 eV higher.", "Up to 10 eV, the mean ε₂, smoothed, has 5 peaks, of which the lowest in energy and the most prominent are 3.3 at 2.8 eV, 6.2 at 3.5 eV, 11 at 4.3 eV and 9.0 at 7.9 eV.", "The mean index rises by 0.4877 from 656 to 486 nm, for an Abbe number of 4.1, which doesn't count, since the crystal absorbs at or near those wavelengths.", "Sunlight (AM1.5G) offers 6.3 mA/cm² above the band gap of 2.49 eV, of which a film 500 nm thick on a mirror, with no reflection at its front, absorbs 5.8. With only the radiative loss of a perfect absorber with that gap, a film's efficiency would be 11.7%."]}, "run_times": {"this_property": ["HSE06 single point with band energies (10 atoms, 50 k-points, bands at 6 k-points, spin-polarised): 77 s on 16 vCPUs (AMD EPYC).", "r²SCAN+rVV10 single point with independent-particle optics, 2 runs (10 atoms, 200 k-points, spin-polarised): 33 s (1 k-point for the optics, 27 empty bands) and 87 s (48 empty bands) on 16 vCPUs (AMD EPYC).", "Together these used 53 vCPU-minutes."]}}